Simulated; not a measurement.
{"material": "amorphous SiO₂/largely crystalline HfO₂ with an oxide layer of 50% Al and 50% Lu", "family": "dipole layers between amorphous silica and largely crystalline hafnia", "design": {"dopant": "Al", "codopant": "Lu", "share": 50}, "added_cations_1e14_per_cm2": {"Al": 3.63, "Lu": 3.63}, "method": "Learned potentials made this structure. NEP89 quenched the two films, and PET-MAD relaxed them, and then, with every mass set to 25 u, melted the middle of the stack at 5000 K, held it at 3200 K for 4.5 ps, cooled it to 1400 K in 9 ps and then to 100 K, and relaxed it. r²SCAN at 500 eV (PAW, Γ point, dipole correction) then relaxed it for up to 12 steps, towards 0.12 eV/Å. Atoms tagged 0 stayed where the potentials put them, and those tagged 2 moved as one body. The undoped stacks' and crystalline oxides' values were calculated beforehand in the DFT code, with the same PAW files. A threshold shift is the vacuum step of a blank, which is the same stack with a layer of HfO₂, less this stack's.", "check_against_measurements": "This method missed its check: for six elements, differences between mean shifts were 0.32 V off, where 0.25 was allowed and predicting no change gives 0.44. That supports a large change's direction, and not its size. The other quantities are unchecked. Measured with Al alone, in other stacks: +40 mV for each 10¹⁴/cm² (Suarez-Segovia et al., IEEE Electron Device Letters), and +0.12 V for 0.56 nm of its oxide (Zheng et al., IEEE Transactions on Electron Devices, 2022). No measured shift was compared for Lu.", "limits": "There is no silicon channel, gate metal or fixed charge, and the layer was put at the interface by hand. The potentials have no explicit long-range electrostatics. PET-MAD's energies favour large dipoles more than r²SCAN's do, so it probably exaggerates differences between layers. The slab's free faces can set its gap. The melt's height is fixed by an assumed volume for each oxide, which the added thickness mostly repeats.", "note": "This is one small glass. Its step scatters from glass to glass by 0.6 to 1.2 V, depending on the layer, so only the mean of many is a prediction. A state's shares are as the DFT code divides it among the atoms, and another division would give other shares.", "zero_of_the_shifts": "The blank only adds HfO₂ to HfO₂, which should shift nothing, yet its vacuum step lies 0.26 ± 0.05 V from that of the stack with no layer, for an unknown cause. So the zero of these shifts is unsure by about that much, and those from the blank were mostly more negative than the measured ones. This layer's mean shift is negative from the blank and positive from the stack with no layer, so the calculation doesn't show which way it moves a threshold.", "threshold_shift_of_all_cells_V": {"mean": -0.135, "standard_error": 0.084, "cells": 128, "mean_from_the_stack_with_no_layer": 0.13}, "r2SCAN": {"vacuum_step_hafnia_less_silica_eV": -0.279, "slab_gap_eV": 4.11, "highest_filled_state_shares": {"O": 0.96, "Si": 0.0, "Hf": 0.04, "Lu": 0.0, "Al": 0.0}, "lowest_empty_state_shares": {"O": 0.56, "Si": 0.05, "Hf": 0.28, "Lu": 0.08, "Al": 0.03}, "threshold_shift_V": -0.776, "largest_force_left_eV_per_angstrom": 0.052, "dopants": {"Al": {"effective_coordination_number": 3.92, "oxygen_bond_angstrom": 1.761, "share_of_its_oxygens_on_Si": 0.5, "share_of_its_oxygens_on_Hf": 0.57}, "Lu": {"effective_coordination_number": 4.8, "oxygen_bond_angstrom": 2.198, "share_of_its_oxygens_on_Si": 0.33, "share_of_its_oxygens_on_Hf": 0.72}}, "Si_O_Si_bridges": 38, "oxygens_on_one_Si": 20, "O_O_bonds": 0}, "structure_from_the_learned_potentials": {"cell_angstrom": [10.5, 10.5, 29.0], "elements": "O Si O O O Si Si Si Si O O Si O O Si O O Si O O O Si O O O O O Si Si Si O O O O O Si O Si O Si O O O Si Si O O O Si Si O O Si O Si O O O O O O Si O O Si O O O O O O Si Hf O O Hf O Hf O Hf O O Hf O Hf O O O O O Hf Hf Hf O O Hf O O O Hf O Hf O Hf O O O O Hf Hf Hf Hf O Hf O O O Hf O O O O O Hf O Hf O O O O Hf O O O O Hf O O O O O Hf O O O Lu O O O O Al O O Lu O Al Al Al Lu O O O O Lu", "tags": "00010110100001111010110111100011010001011100000110011110100001100101011122221121112222111111222122112222111122111222211221212211111221112122221111111111111111111111", "positions_angstrom": [[9.705, 2.914, 5.434], [5.353, 4.503, 6.845], [2.316, 9.972, 5.959], [5.342, 1.637, 12.0], [0.91, 6.389, 7.775], [7.989, 6.918, 9.756], [2.072, 0.797, 14.387], [0.956, 6.766, 6.176], [9.241, 0.348, 11.707], [6.154, 0.969, 8.041], [7.594, 1.298, 5.872], [10.492, 2.656, 8.585], [0.578, 3.699, 7.489], [5.814, 3.793, 10.785], [4.207, 5.525, 17.017], [1.304, 7.256, 10.107], [2.278, 10.111, 10.393], [9.18, 1.547, 6.211], [5.539, 10.216, 10.246], [6.654, 5.392, 6.466], [9.409, 6.038, 10.21], [2.547, 9.613, 11.948], [1.204, 1.643, 8.962], [3.055, 5.601, 15.828], [9.114, 1.974, 15.201], [0.752, 10.378, 14.664], [1.101, 7.231, 18.853], [7.882, 5.614, 7.471], [3.874, 9.891, 6.496], [2.011, 6.292, 8.96], [8.376, 8.26, 10.482], [3.287, 3.352, 11.615], [5.508, 2.968, 6.328], [2.376, 8.045, 14.926], [10.183, 0.298, 5.861], [0.75, 9.684, 6.424], [4.953, 0.424, 5.793], [6.281, 4.728, 9.584], [9.308, 1.839, 7.809], [2.414, 4.714, 11.426], [10.212, 4.137, 14.273], [0.79, 4.591, 11.695], [0.666, 5.363, 5.352], [6.073, 1.426, 6.475], [3.725, 6.947, 6.658], [9.153, 5.271, 6.627], [5.13, 4.514, 8.466], [2.507, 5.014, 9.831], [9.796, 4.567, 10.952], [10.303, 4.247, 6.168], [4.221, 5.457, 6.2], [9.889, 3.382, 9.88], [1.049, 0.068, 9.427], [7.798, 0.804, 11.13], [4.635, 2.68, 11.004], [3.804, 10.355, 8.06], [10.238, 10.257, 10.451], [2.442, 7.147, 5.722], [4.506, 8.368, 6.421], [0.769, 9.697, 8.058], [0.193, 8.203, 5.958], [9.194, 1.868, 16.786], [1.532, 2.373, 14.315], [7.91, 7.113, 8.122], [4.909, 0.551, 9.009], [3.754, 8.604, 12.183], [7.689, 4.542, 8.692], [4.261, 1.914, 9.627], [3.37, 6.848, 8.254], [2.659, 0.417, 12.911], [6.604, 6.199, 10.237], [6.274, 0.368, 11.568], [0.942, 6.46, 23.209], [0.934, 2.458, 21.641], [0.942, 4.983, 21.825], [4.44, 1.206, 23.221], [0.245, 0.508, 19.362], [0.973, 2.24, 19.226], [2.692, 5.31, 23.641], [3.521, 0.115, 17.379], [0.537, 6.301, 15.284], [7.65, 8.587, 17.561], [6.189, 3.869, 22.115], [6.192, 0.058, 23.648], [0.938, 1.203, 23.221], [7.938, 10.237, 21.827], [5.248, 1.18, 18.022], [2.337, 3.894, 19.924], [2.89, 9.027, 20.064], [2.092, 9.223, 17.603], [6.661, 10.317, 18.397], [1.687, 7.117, 16.88], [7.94, 6.459, 23.212], [4.436, 7.707, 21.634], [0.94, 10.238, 21.82], [7.194, 7.033, 15.964], [2.689, 2.5, 23.596], [7.935, 2.459, 21.636], [8.709, 4.494, 12.109], [0.437, 8.365, 14.402], [6.192, 7.749, 23.589], [7.939, 1.208, 23.22], [4.441, 10.234, 21.832], [2.69, 3.868, 22.12], [9.418, 5.96, 19.945], [3.206, 0.68, 15.53], [6.224, 9.183, 19.982], [9.062, 9.476, 12.627], [6.19, 9.121, 22.117], [9.689, 9.124, 22.106], [4.635, 7.876, 19.405], [10.265, 7.942, 11.199], [8.282, 3.088, 17.452], [4.44, 6.454, 23.216], [2.684, 7.752, 23.586], [9.682, 2.504, 23.598], [7.936, 7.709, 21.627], [0.999, 9.184, 19.383], [4.896, 9.136, 17.782], [9.691, 5.314, 23.639], [4.439, 4.983, 21.826], [0.159, 2.305, 17.342], [9.69, 7.754, 23.576], [0.744, 5.443, 19.596], [4.436, 2.455, 21.636], [2.688, 9.12, 22.112], [6.211, 3.712, 19.98], [6.169, 6.669, 19.413], [8.322, 6.206, 17.497], [0.005, 8.416, 16.527], [8.095, 7.293, 19.409], [9.691, 0.06, 23.637], [6.19, 5.308, 23.64], [9.526, 8.762, 19.902], [0.819, 5.117, 17.62], [7.944, 2.972, 19.513], [2.685, 0.057, 23.64], [9.927, 3.54, 19.899], [7.939, 4.986, 21.824], [0.942, 7.708, 21.623], [6.187, 2.5, 23.59], [9.688, 3.871, 22.12], [2.746, 1.462, 18.653], [6.288, 7.656, 14.108], [2.886, 5.616, 12.733], [4.352, 2.866, 19.237], [3.543, 6.641, 18.052], [4.39, 4.085, 17.594], [9.97, 1.549, 12.456], [9.906, 6.954, 12.946], [9.014, 9.273, 16.621], [8.456, 8.699, 15.038], [6.364, 9.946, 12.845], [4.098, 7.367, 13.746], [1.178, 8.807, 12.435], [7.507, 8.886, 13.533], [10.246, 2.356, 13.963], [9.191, 5.402, 13.532], [1.785, 4.682, 14.429], [8.175, 5.669, 14.913], [5.475, 6.214, 16.3], [7.627, 1.121, 19.447], [8.591, 0.384, 17.135], [9.512, 4.806, 16.508]]}, "structure_after_r2SCAN": {"cell_angstrom": [10.5, 10.5, 29.0], "elements": "O Si O O O Si Si Si Si O O Si O O Si O O Si O O O Si O O O O O Si Si Si O O O O O Si O Si O Si O O O Si Si O O O Si Si O O Si O Si O O O O O O Si O O Si O O O O O O Si Hf O O Hf O Hf O Hf O O Hf O Hf O O O O O Hf Hf Hf O O Hf O O O Hf O Hf O Hf O O O O Hf Hf Hf Hf O Hf O O O Hf O O O O O Hf O Hf O O O O Hf O O O O Hf O O O O O Hf O O O Lu O O O O Al O O Lu O Al Al Al Lu O O O O Lu", "tags": "00010110100001111010110111100011010001011100000110011110100001100101011122221121112222111111222122112222111122111222211221212211111221112122221111111111111111111111", "positions_angstrom": [[9.705, 2.914, 5.434], [5.353, 4.503, 6.845], [2.316, 9.972, 5.959], [5.365, 1.63, 11.992], [0.91, 6.389, 7.775], [7.98, 6.922, 9.752], [2.129, 0.698, 14.304], [0.956, 6.766, 6.176], [9.255, 0.336, 11.632], [6.154, 0.969, 8.041], [7.594, 1.298, 5.872], [10.492, 2.656, 8.585], [0.578, 3.699, 7.489], [5.796, 3.799, 10.787], [4.32, 5.388, 16.846], [1.328, 7.237, 10.105], [2.304, 10.065, 10.34], [9.18, 1.547, 6.211], [5.534, 10.212, 10.244], [6.654, 5.392, 6.466], [9.413, 6.043, 10.167], [2.594, 9.53, 11.883], [1.204, 1.643, 8.962], [3.148, 5.469, 15.68], [9.132, 1.834, 15.027], [0.826, 10.272, 14.603], [1.244, 7.09, 18.734], [7.882, 5.614, 7.471], [3.874, 9.891, 6.496], [2.011, 6.292, 8.96], [8.358, 8.26, 10.48], [3.271, 3.315, 11.591], [5.508, 2.968, 6.328], [2.475, 7.957, 14.844], [10.183, 0.298, 5.861], [0.75, 9.684, 6.424], [4.953, 0.424, 5.793], [6.281, 4.722, 9.586], [9.308, 1.839, 7.809], [2.425, 4.691, 11.365], [10.264, 4.038, 14.176], [0.802, 4.588, 11.634], [0.666, 5.363, 5.352], [6.073, 1.426, 6.475], [3.725, 6.947, 6.658], [9.153, 5.271, 6.627], [5.13, 4.514, 8.466], [2.509, 4.977, 9.771], [9.802, 4.578, 10.912], [10.303, 4.247, 6.168], [4.221, 5.457, 6.2], [9.871, 3.385, 9.854], [1.069, 0.063, 9.415], [7.806, 0.798, 11.072], [4.638, 2.662, 11.004], [3.804, 10.355, 8.06], [10.247, 10.233, 10.391], [2.442, 7.147, 5.722], [4.506, 8.368, 6.421], [0.769, 9.697, 8.058], [0.193, 8.203, 5.958], [9.245, 1.735, 16.611], [1.574, 2.265, 14.223], [7.91, 7.113, 8.122], [4.909, 0.551, 9.009], [3.797, 8.515, 12.111], [7.689, 4.542, 8.692], [4.266, 1.914, 9.618], [3.37, 6.848, 8.254], [2.715, 0.346, 12.819], [6.598, 6.195, 10.227], [6.296, 0.36, 11.557], [1.066, 6.256, 23.036], [1.058, 2.254, 21.468], [1.066, 4.779, 21.653], [4.564, 1.002, 23.049], [0.355, 0.379, 19.162], [1.078, 2.108, 19.028], [2.816, 5.106, 23.469], [3.641, -0.037, 17.226], [0.633, 6.196, 15.136], [7.766, 8.449, 17.424], [6.313, 3.665, 21.942], [6.316, -0.146, 23.475], [1.062, 0.999, 23.048], [8.062, 10.033, 21.654], [5.35, 1.029, 17.878], [2.461, 3.727, 19.745], [3.024, 8.868, 19.894], [2.22, 9.08, 17.46], [6.766, 10.173, 18.233], [1.798, 6.978, 16.772], [8.064, 6.255, 23.039], [4.56, 7.503, 21.461], [1.064, 10.034, 21.647], [7.28, 6.936, 15.869], [2.813, 2.296, 23.423], [8.059, 2.256, 21.463], [8.714, 4.488, 12.058], [0.523, 8.251, 14.339], [6.316, 7.545, 23.416], [8.063, 1.004, 23.047], [4.565, 10.03, 21.66], [2.814, 3.664, 21.947], [9.534, 5.818, 19.79], [3.306, 0.577, 15.395], [6.347, 9.015, 19.809], [9.105, 9.474, 12.553], [6.314, 8.917, 21.944], [9.813, 8.92, 21.933], [4.752, 7.729, 19.235], [10.267, 7.94, 11.164], [8.338, 2.936, 17.302], [4.564, 6.25, 23.044], [2.808, 7.548, 23.414], [9.806, 2.3, 23.425], [8.06, 7.505, 21.454], [1.122, 9.058, 19.23], [5.026, 8.975, 17.586], [9.815, 5.11, 23.467], [4.563, 4.779, 21.654], [0.218, 2.192, 17.141], [9.814, 7.551, 23.404], [0.858, 5.319, 19.475], [4.56, 2.252, 21.464], [2.812, 8.916, 21.939], [6.327, 3.528, 19.814], [6.274, 6.514, 19.226], [8.4, 6.064, 17.383], [0.11, 8.28, 16.457], [8.196, 7.149, 19.267], [9.815, -0.144, 23.464], [6.314, 5.104, 23.467], [9.66, 8.599, 19.733], [0.918, 4.991, 17.48], [8.053, 2.788, 19.369], [2.809, -0.146, 23.468], [10.029, 3.38, 19.729], [8.063, 4.783, 21.651], [1.066, 7.505, 21.45], [6.311, 2.296, 23.418], [9.812, 3.667, 21.948], [2.846, 1.314, 18.47], [6.389, 7.622, 14.015], [2.924, 5.593, 12.646], [4.458, 2.719, 19.064], [3.66, 6.489, 17.893], [4.539, 3.945, 17.403], [10.025, 1.544, 12.319], [9.928, 6.917, 12.872], [9.131, 9.147, 16.517], [8.595, 8.588, 14.922], [6.438, 9.958, 12.844], [4.178, 7.274, 13.698], [1.216, 8.754, 12.373], [7.586, 8.856, 13.469], [10.298, 2.276, 13.856], [9.269, 5.349, 13.478], [1.858, 4.554, 14.325], [8.256, 5.571, 14.843], [5.541, 6.112, 16.083], [7.755, 0.939, 19.286], [8.661, 0.253, 16.965], [9.589, 4.658, 16.421]]}, "run_times": ["melt and quench of 2 cells with the learned potential PET-MAD, 64 runs (164 atoms): 1,995 to 9,779 s each on 4 vCPUs (AMD EPYC, Intel Xeon).", "r²SCAN relaxation, 128 runs (164 atoms): 112 to 1,323 s each on 16 vCPUs (AMD EPYC, Intel Xeon).", "HSE06 single point, 4 runs (164 atoms): 465 to 847 s each on 16 vCPUs (AMD EPYC, Intel Xeon)."]}